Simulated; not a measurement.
{"formula": "K2AgIn3Se6", "space_group": "C2/c", "property": "a calculation that gave no result", "of": "relaxed structure and ground state", "method": {"name": "HSE06", "program": "VASP 6.6.1", "in_general": "The crystal is relaxed with density functional theory in VASP, a plane-wave PAW code, using HSE06, a hybrid functional with a quarter of exact exchange at short range, with spin. DFT starts from a learned potential's guess (PET-MAD or PET-OMat) where that lies near the starting structure, and from the starting structure too where the guess goes far. A few collinear magnetic orders are tried wherever a moment survives, and the relaxation keeps the starting symmetry unless such an order lowers it. All this is at 0 K, for perfectly ordered crystals, without zero-point energy, spin–orbit coupling, a Hubbard U or long-range dispersion forces. VASP gives the energies, forces and stresses, and our own optimiser moves the atoms and the cell, with the stress corrected for the finite cutoff."}, "notes": ["Its times may leave out other runs that it had begun."], "structure": {"relaxed_in": null, "starting_structure": "a calculated one from the Materials Project", "before_relaxation": {"space_group": "C2/c", "cell": {"a": 11.748, "b": 11.724, "c": 21.384, "beta": 98.1}, "sites": [["K", "8f", 0.0699, 0.1773, 0.0831], ["K", "8f", 0.1549, 0.4498, 0.4168], ["Ag", "4e", 0, 0.0625, 0.25], ["Ag", "4e", 0, 0.5653, 0.25], ["In", "8f", 0.0351, 0.1862, 0.8886], ["In", "8f", 0.2146, 0.4369, 0.6117], ["In", "8f", 0.2471, 0.186, 0.75], ["Se", "8f", 0.0483, 0.334, 0.5393], ["Se", "8f", 0.1006, 0.4261, 0.1748], ["Se", "8f", 0.1171, 0.0544, 0.6744], ["Se", "8f", 0.1397, 0.201, 0.3254], ["Se", "8f", 0.1564, 0.0385, 0.9609], ["Se", "8f", 0.1556, 0.3175, 0.8257]]}}, "notes_on_the_results": {"notes": ["The cell is over our size limit for HSE06 in VASP, which counts its volume, electrons and k-points."]}, "run_times": {"this_calculation": ["The learned potential PET-MAD, first guess at the structure, which DFT may not use (48 atoms): 10 s on 4 vCPUs (AMD EPYC).", "VASP, r²SCAN single point, 2 runs (48 atoms): 25 min (9 k-points, spin-polarised, light settings) and 46 min (16 k-points) on 16 vCPUs.", "The learned potential PET-OMat, finite-difference Hessian to precondition DFT's relaxation (48 atoms): 16 s on 4 vCPUs (AMD EPYC).", "VASP, r²SCAN relaxation (48 atoms, 9 k-points, 3 steps): 24 min on 32 vCPUs (AMD EPYC).", "Together these used 32 vCPU-hours."]}}